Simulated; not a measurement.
{"material": "amorphous SiO₂/largely crystalline HfO₂ with an oxide layer of 50% P and 50% U", "family": "dipole layers between amorphous silica and largely crystalline hafnia", "design": {"dopant": "U", "codopant": "P", "share": 50}, "added_cations_1e14_per_cm2": {"P": 3.63, "U": 3.63}, "method": "Learned potentials made this structure. NEP89 quenched the two films, and PET-MAD relaxed them, and then, with every mass set to 25 u, melted the middle of the stack at 5000 K, held it at 3200 K for 4.5 ps, cooled it to 1400 K in 9 ps and then to 100 K, and relaxed it. r²SCAN at 500 eV (PAW, Γ point, dipole correction) then relaxed it for up to 12 steps, towards 0.12 eV/Å. Atoms tagged 0 stayed where the potentials put them, and those tagged 2 moved as one body. The undoped stacks' and crystalline oxides' values were calculated beforehand in the DFT code, with the same PAW files. A threshold shift is the vacuum step of a blank, which is the same stack with a layer of HfO₂, less this stack's. In trials with P alone, no chain of bonds joined the silica to the hafnia in 3 of 16 cells. The shift of such a cell is that of two separate faces with the oxide between them, and not of a bonded gate stack.", "check_against_measurements": "This method missed its check: for six elements, differences between mean shifts were 0.32 V off, where 0.25 was allowed and predicting no change gives 0.44. That supports a large change's direction, and not its size. The other quantities are unchecked. No measured shift was compared for P. No measured shift was compared for U.", "limits": "There is no silicon channel, gate metal or fixed charge, and the layer was put at the interface by hand. The potentials have no explicit long-range electrostatics. PET-MAD's energies favour large dipoles more than r²SCAN's do, so it probably exaggerates differences between layers. The slab's free faces can set its gap. The melt's height is fixed by an assumed volume for each oxide, which the added thickness mostly repeats.", "note": "This is one small glass. Its step scatters from glass to glass by 0.6 to 1.2 V, depending on the layer, so only the mean of many is a prediction. A state's shares are as the DFT code divides it among the atoms, and another division would give other shares.", "zero_of_the_shifts": "The blank only adds HfO₂ to HfO₂, which should shift nothing, yet its vacuum step lies 0.26 ± 0.05 V from that of the stack with no layer, for an unknown cause. So the zero of these shifts is unsure by about that much, and those from the blank were mostly more negative than the measured ones.", "threshold_shift_of_all_cells_V": {"mean": -0.467, "standard_error": 0.073, "cells": 119, "mean_from_the_stack_with_no_layer": -0.19}, "r2SCAN": {"vacuum_step_hafnia_less_silica_eV": -0.795, "slab_gap_eV": 1.319, "highest_filled_state_shares": {"Si": 0.0, "O": 0.94, "Hf": 0.04, "P": 0.01, "U": 0.01}, "lowest_empty_state_shares": {"Si": 0.0, "O": 0.09, "Hf": 0.0, "P": 0.0, "U": 0.91}, "threshold_shift_V": -0.685, "largest_force_left_eV_per_angstrom": 0.475, "dopants": {"P": {"effective_coordination_number": 3.96, "oxygen_bond_angstrom": 1.54, "share_of_its_oxygens_on_Si": 0.12, "share_of_its_oxygens_on_Hf": 0.5}, "U": {"effective_coordination_number": 4.26, "oxygen_bond_angstrom": 2.005, "share_of_its_oxygens_on_Si": 0.05, "share_of_its_oxygens_on_Hf": 0.53}}, "Si_O_Si_bridges": 45, "oxygens_on_one_Si": 6, "O_O_bonds": 0}, "structure_from_the_learned_potentials": {"cell_angstrom": [10.5, 10.5, 31.0], "elements": "Si O Si O O O O O O Si O O Si O O O Si O O O Si O O O Si O O O O O Si O Si Si Si Si Si Si O O O O O Si Si O O O Si O O Si O Si Si O O Si O Si O O O O Si O O O O O Si O O Hf O O O O O O O O Hf Hf O Hf O O Hf O O O O O O O O O Hf Hf Hf Hf Hf Hf Hf O Hf O O O O O Hf Hf Hf Hf O O O Hf O O O Hf O O O Hf O O O O O Hf Hf O O O O Hf O Hf O O O O O P O O U O O O O O O O O P P U P O O O U U O O O O O O", "tags": "001010011000010001111111000001010000111000110110110101100110010001101110211221221112112121212112221212111221111211212211222211222212122112121221111111111111111111111111111111", "positions_angstrom": [[4.132, 8.754, 6.198], [2.688, 8.373, 5.496], [1.852, 3.38, 12.42], [7.721, 10.191, 6.559], [9.527, 0.094, 14.393], [3.812, 10.216, 6.806], [1.936, 1.716, 6.316], [6.573, 2.596, 10.766], [3.433, 0.481, 13.69], [5.612, 3.394, 6.91], [0.353, 2.418, 8.406], [10.269, 0.332, 6.912], [8.254, 7.881, 8.733], [9.419, 2.432, 10.571], [8.756, 3.938, 8.168], [3.432, 5.638, 8.616], [9.342, 2.672, 8.999], [3.926, 0.793, 11.017], [2.536, 7.619, 12.832], [1.919, 2.437, 11.044], [3.845, 7.817, 11.92], [4.064, 3.318, 10.338], [8.212, 2.783, 12.805], [1.173, 6.291, 9.973], [0.407, 1.832, 6.868], [3.043, 1.366, 8.586], [9.001, 9.326, 8.716], [4.945, 4.82, 6.486], [0.233, 7.231, 5.817], [10.194, 7.055, 12.068], [9.237, 6.753, 6.256], [3.394, 7.728, 10.324], [8.638, 3.799, 6.541], [2.546, 6.866, 9.241], [3.883, 5.871, 7.061], [1.753, 7.31, 6.343], [0.475, 5.771, 11.334], [6.664, 2.592, 12.37], [4.673, 9.21, 12.24], [9.83, 2.774, 6.04], [2.514, 5.866, 6.166], [5.71, 3.415, 8.514], [2.232, 3.14, 20.055], [2.51, 0.219, 15.01], [7.04, 8.724, 6.34], [0.407, 5.429, 14.588], [1.423, 1.356, 15.268], [8.46, 1.379, 8.522], [5.597, 3.666, 10.041], [0.334, 2.926, 12.904], [4.424, 7.41, 7.086], [8.581, 7.442, 11.914], [5.634, 8.903, 5.536], [6.14, 5.613, 12.049], [9.551, 3.218, 11.967], [9.16, 6.843, 7.879], [8.917, 5.226, 5.828], [3.192, 1.951, 10.151], [8.172, 7.542, 10.326], [3.354, 1.25, 7.017], [6.888, 8.104, 7.861], [7.536, 6.316, 12.482], [7.098, 3.296, 6.244], [4.581, 2.198, 6.506], [8.854, 0.055, 7.672], [0.701, 1.242, 18.068], [5.791, 1.301, 12.866], [1.863, 7.658, 7.963], [4.914, 6.621, 12.208], [6.094, 5.134, 10.495], [4.468, 0.316, 12.469], [8.114, 7.74, 5.593], [9.084, 1.487, 25.45], [3.846, 3.05, 21.357], [5.172, 7.436, 19.585], [6.275, 1.485, 25.5], [9.085, 4.99, 25.447], [8.327, 8.46, 21.764], [1.345, 3.236, 23.688], [3.84, 8.486, 25.451], [0.471, 6.982, 20.863], [7.857, 10.12, 19.353], [4.183, 7.092, 21.358], [10.379, 10.234, 25.076], [7.429, 3.96, 15.442], [1.308, 1.223, 19.912], [3.835, 1.492, 25.446], [2.786, 4.967, 21.916], [7.712, 1.487, 23.977], [2.572, 1.397, 21.896], [3.876, 6.735, 23.491], [8.167, 3.404, 19.093], [9.091, 8.488, 25.45], [4.351, 6.254, 17.584], [5.216, 8.726, 21.72], [3.832, 4.99, 25.451], [6.274, 4.985, 25.501], [3.87, 3.243, 23.491], [3.947, 4.357, 18.226], [5.129, 6.736, 25.077], [8.916, 10.32, 21.122], [2.464, 4.988, 23.975], [8.722, 3.208, 21.236], [9.102, 6.581, 21.394], [1.653, 8.386, 19.738], [6.595, 3.237, 23.687], [10.382, 6.736, 25.072], [8.585, 6.483, 19.462], [8.146, 1.567, 16.819], [1.624, 4.853, 18.267], [8.184, 7.736, 17.439], [9.121, 3.235, 23.493], [10.231, 1.197, 16.349], [1.474, 5.123, 20.4], [7.712, 4.987, 23.976], [4.072, 10.324, 21.409], [9.124, 10.235, 23.493], [1.026, 4.987, 25.498], [1.852, 6.734, 16.075], [1.233, 7.525, 14.36], [1.025, 1.485, 25.504], [6.281, 8.488, 25.502], [6.598, 10.236, 23.685], [5.125, 3.237, 25.074], [5.046, 1.506, 21.09], [7.834, 1.464, 21.857], [6.6, 6.738, 23.69], [5.132, 10.235, 25.075], [1.348, 10.237, 23.688], [3.875, 10.233, 23.494], [10.086, 1.743, 20.827], [9.125, 6.738, 23.49], [2.743, 10.252, 19.857], [2.468, 8.488, 23.977], [2.461, 1.487, 23.977], [3.736, 2.19, 17.938], [7.806, 4.988, 21.864], [1.351, 6.738, 23.683], [4.682, 4.345, 20.05], [10.375, 3.235, 25.077], [5.644, 4.0, 17.204], [7.717, 8.487, 23.978], [1.032, 8.485, 25.5], [10.203, 4.584, 21.118], [2.759, 6.622, 19.952], [7.57, 9.26, 15.173], [4.682, 5.721, 14.636], [4.553, 7.665, 18.185], [2.672, 8.451, 21.73], [3.037, 4.137, 16.213], [0.936, 4.974, 16.366], [8.407, 8.84, 12.792], [5.984, 4.094, 12.849], [9.388, 5.617, 17.294], [9.41, 9.938, 17.095], [10.1, 3.28, 16.466], [1.837, 9.277, 14.947], [3.196, 8.382, 18.232], [0.234, 9.816, 20.368], [9.248, 6.916, 18.151], [4.424, 1.262, 16.963], [7.5, 9.774, 17.384], [8.849, 9.25, 14.303], [4.814, 2.061, 15.616], [9.704, 4.737, 11.335], [3.504, 0.178, 16.367], [7.857, 3.619, 17.189], [4.661, 3.973, 14.96], [0.116, 7.573, 18.321], [5.695, 0.695, 17.532], [3.094, 3.329, 13.449], [1.674, 4.981, 12.077], [9.789, 8.086, 14.676], [5.597, 8.513, 17.404]]}, "structure_after_r2SCAN": {"cell_angstrom": [10.5, 10.5, 31.0], "elements": "Si O Si O O O O O O Si O O Si O O O Si O O O Si O O O Si O O O O O Si O Si Si Si Si Si Si O O O O O Si Si O O O Si O O Si O Si Si O O Si O Si O O O O Si O O O O O Si O O Hf O O O O O O O O Hf Hf O Hf O O Hf O O O O O O O O O Hf Hf Hf Hf Hf Hf Hf O Hf O O O O O Hf Hf Hf Hf O O O Hf O O O Hf O O O Hf O O O O O Hf Hf O O O O Hf O Hf O O O O O P O O U O O O O O O O O P P U P O O O U U O O O O O O", "tags": "001010011000010001111111000001010000111000110110110101100110010001101110211221221112112121212112221212111221111211212211222211222212122112121221111111111111111111111111111111", "positions_angstrom": [[4.132, 8.754, 6.198], [2.688, 8.373, 5.496], [1.737, 3.311, 12.326], [7.721, 10.191, 6.559], [9.207, 0.005, 14.234], [3.812, 10.216, 6.806], [1.936, 1.716, 6.316], [6.466, 2.542, 10.779], [3.255, 0.406, 13.688], [5.612, 3.394, 6.91], [0.353, 2.418, 8.406], [10.269, 0.332, 6.912], [8.254, 7.881, 8.733], [9.347, 2.429, 10.567], [8.756, 3.938, 8.168], [3.432, 5.638, 8.616], [9.342, 2.672, 8.999], [3.832, 0.799, 11.046], [2.458, 7.561, 12.807], [1.806, 2.408, 10.947], [3.783, 7.82, 11.924], [3.99, 3.315, 10.314], [8.098, 2.827, 12.784], [1.16, 6.286, 9.954], [0.407, 1.832, 6.868], [3.043, 1.366, 8.586], [9.001, 9.326, 8.716], [4.945, 4.82, 6.486], [0.233, 7.231, 5.817], [10.16, 7.032, 12.046], [9.237, 6.753, 6.256], [3.36, 7.75, 10.322], [8.638, 3.799, 6.541], [2.546, 6.866, 9.241], [3.883, 5.871, 7.061], [1.753, 7.31, 6.343], [0.441, 5.743, 11.284], [6.542, 2.59, 12.384], [4.586, 9.215, 12.264], [9.83, 2.774, 6.04], [2.514, 5.866, 6.166], [5.71, 3.415, 8.514], [1.531, 2.637, 19.809], [2.25, 0.146, 14.945], [7.04, 8.724, 6.34], [0.017, 5.306, 14.31], [1.109, 1.249, 15.103], [8.46, 1.379, 8.522], [5.534, 3.638, 10.036], [0.23, 2.894, 12.85], [4.424, 7.41, 7.086], [8.515, 7.338, 11.853], [5.634, 8.903, 5.536], [6.061, 5.586, 12.013], [9.44, 3.237, 11.945], [9.16, 6.843, 7.879], [8.917, 5.226, 5.828], [3.134, 1.939, 10.136], [8.143, 7.446, 10.281], [3.354, 1.25, 7.017], [6.888, 8.104, 7.861], [7.496, 6.214, 12.453], [7.098, 3.296, 6.244], [4.581, 2.198, 6.506], [8.854, 0.055, 7.672], [0.167, 0.964, 17.832], [5.651, 1.32, 12.918], [1.863, 7.658, 7.963], [4.898, 6.658, 12.163], [6.041, 5.111, 10.463], [4.344, 0.314, 12.503], [8.114, 7.74, 5.593], [8.399, 0.913, 25.087], [3.188, 2.533, 21.019], [4.762, 6.56, 19.167], [5.59, 0.91, 25.137], [8.4, 4.415, 25.084], [7.66, 7.885, 21.419], [0.66, 2.661, 23.325], [3.155, 7.911, 25.088], [-0.134, 6.426, 20.505], [7.323, 9.681, 19.067], [3.577, 6.401, 20.956], [9.694, 9.66, 24.714], [6.858, 3.697, 15.222], [0.635, 0.74, 19.715], [3.15, 0.918, 25.083], [2.05, 4.471, 21.575], [7.027, 0.912, 23.614], [1.9, 0.856, 21.563], [3.191, 6.16, 23.128], [7.628, 2.959, 18.846], [8.405, 7.913, 25.088], [3.885, 6.133, 16.981], [4.517, 8.13, 21.161], [3.147, 4.415, 25.088], [5.589, 4.411, 25.138], [3.184, 2.668, 23.128], [3.511, 4.444, 18.109], [4.444, 6.162, 24.714], [8.303, 9.769, 20.886], [1.778, 4.413, 23.612], [8.042, 2.652, 20.948], [8.462, 6.017, 21.027], [1.054, 7.886, 19.479], [5.91, 2.662, 23.324], [9.696, 6.162, 24.709], [8.034, 6.085, 19.055], [7.72, 1.375, 16.494], [1.066, 4.394, 17.903], [7.733, 7.49, 17.089], [8.436, 2.66, 23.13], [9.852, 1.026, 16.077], [0.782, 4.562, 20.048], [7.026, 4.412, 23.614], [3.41, 9.77, 21.05], [8.439, 9.66, 23.13], [0.34, 4.412, 25.135], [1.421, 6.525, 15.886], [0.987, 7.465, 14.201], [0.339, 0.911, 25.141], [5.596, 7.913, 25.139], [5.913, 9.661, 23.322], [4.439, 2.662, 24.712], [4.343, 0.971, 20.716], [7.126, 0.895, 21.508], [5.915, 6.163, 23.327], [4.447, 9.66, 24.712], [0.663, 9.662, 23.326], [3.189, 9.658, 23.131], [9.413, 1.176, 20.633], [8.439, 6.163, 23.128], [2.021, 9.785, 19.575], [1.782, 7.913, 23.614], [1.776, 0.912, 23.614], [3.42, 2.236, 17.85], [7.132, 4.457, 21.498], [0.666, 6.164, 23.32], [4.07, 4.058, 20.004], [9.69, 2.66, 24.714], [5.326, 3.998, 17.204], [7.031, 7.912, 23.615], [0.346, 7.91, 25.137], [9.515, 4.051, 20.77], [2.231, 5.954, 19.439], [7.225, 9.117, 14.895], [4.344, 5.627, 14.406], [4.186, 7.312, 17.921], [2.022, 7.8, 21.337], [2.718, 4.037, 16.013], [0.497, 4.724, 16.04], [8.247, 8.772, 12.608], [5.826, 4.086, 12.786], [8.876, 5.314, 16.889], [8.934, 9.744, 16.879], [9.658, 3.066, 16.112], [1.588, 9.186, 14.868], [2.888, 8.059, 18.225], [-0.408, 9.27, 20.074], [8.728, 6.582, 17.784], [4.104, 1.257, 16.925], [7.05, 9.541, 17.119], [8.565, 9.141, 14.131], [4.571, 2.007, 15.589], [9.645, 4.742, 11.28], [3.158, 0.17, 16.352], [7.355, 3.344, 16.982], [4.393, 3.913, 14.871], [-0.385, 7.188, 17.988], [5.337, 0.618, 17.504], [2.974, 3.186, 13.338], [1.616, 4.928, 12.034], [9.529, 8.02, 14.552], [5.223, 8.305, 17.317]]}, "run_times": ["melt and quench of 2 cells with the learned potential PET-MAD, 64 runs (174 atoms): 2,369 to 5,615 s each on 4 vCPUs (AMD EPYC, Intel Xeon).", "r²SCAN relaxation, 128 runs (174 atoms): 483 to 8,116 s each on 16 vCPUs (AMD EPYC, Intel Xeon).", "HSE06 single point, 4 runs (174 atoms): 619 to 844 s each on 16 vCPUs (AMD EPYC)."]}